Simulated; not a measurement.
{"formula": "WS2", "space_group": "P6_3/mmc", "property": "a dopant's or impurity's charge states, levels and formation energy", "of": {"defect": "Co on W's site"}, "series": ["Guests on W's site in WS2 (P6_3/mmc)", "Co on W's site in different crystals"], "results": {"r²SCAN+rVV10": {"method": {"name": "r²SCAN+rVV10 supercell at one k-point, searched from several starting structures in PBEsol, with more supplied afterwards, corrected for its size, and set against HSE06's band edges, with the energies of the states that are stable or nearly so from a larger supercell of 114 atoms at four k-points", "program": "VASP 6.6.1 for the supercells and the alignment of the band edges, and our DFT code for the host's permittivities, gap in HSE06 and competing phases, with our own scripts for the search, the relaxations and the size correction", "known_error": "As it's run here, against 45 measured levels of 3d metals on a site (19 in Si or Ge), this method was 0.21 eV off on average, or 17% of the gap (101% at worst), and mostly too high, where guessing mid-gap is 24% off. Any that it didn't find in the gap (8) count as at its edge. That missed our pass mark, since it often mistook the change from one guest to another. As it's run here, 30 levels of 3d metals were 0.19 eV from measured ones on average, or 22% of their mean depth, and mostly too high. Any that it didn't find in the gap (1) count as at its edge. The tests of the method as it's run here weren't blind: the calculation, and our rules for which values count, were refined after results on those cases had been seen, though nothing was fitted to them. With earlier builds and no larger supercell, a blind test passed our mark on 28 levels of Ti to Cu, nearly all in tetrahedral semiconductors, whose depths were 0.18 eV from measured ones on average (21% of the mean depth), though both in gaps of over 3.5 eV were 0.8 eV too high. Formation energies were checked only for 8 interstitial 3d metals in Si, and were 0.43 eV (16%) from measured ones on average, and mostly too low.", "formation_energies": "They are VASP's, all shifted by under 0.01 eV, which is our DFT code's difference from it on single points at a charge of −1, each with its own elements. That is because VASP's PAW files here are lighter."}, "values": {"host_band_gap_in_HSE06_eV": 1.58, "stable_charges": [1, 0, -1, -2], "transition_levels": [{"charges": "+1/0", "above_valence_band_eV": 0.11, "below_conduction_band_eV": 1.47}, {"charges": "0/-1", "above_valence_band_eV": 0.42, "below_conduction_band_eV": 1.16}, {"charges": "-1/-2", "above_valence_band_eV": 1.11, "below_conduction_band_eV": 0.47}], "formation_energy_with_fermi_level_at_valence_band_top_eV": {"+1": 2.69, "0": 2.8, "-1": 3.22, "-2": 4.33, "-3": 6.33}, "formation_energy_with_fermi_level_in_mid_gap_eV": 2.43, "growth_for_these_energies": {"favours_the_defect": "most", "chemical_potentials_from_elements_at_0_K_eV": {"Co": -0.9, "W": -2.08}, "in_equilibrium_with": ["solid CoS₂ from the Materials Project"]}, "unpaired_electrons": {"+1": null, "0": null, "-1": 4, "-2": 5}, "capture_of_a_carrier": {"check_of_the_relaxation_energy": {"method": "r²SCAN+rVV10 in VASP, on its own structures, corrected for each cell's size", "in_the_first_supercell_at_one_k_point_eV": 0.03, "in_114_atoms_with_four_k_points_eV": 0.02}, "charge_before": -2, "captures": "hole", "zero_phonon_line_eV": 1.11, "relaxation_energy_eV": 0.03, "mean_phonon_energy_meV": null, "huang_rhys_factor": null, "classical_barrier_to_nonradiative_capture_eV": null, "emission_peak_if_radiative_eV": 1.08, "emission_width_at_300_K_eV": 0.1}}, "bader_charges": {"method": "Bader's partition of r²SCAN+rVV10's density in our DFT code, on VASP's structures and spins, in units of e. They are usually much smaller than formal charges.", "by_the_cell's_charge": {"+1": {"guest": 0.72, "atom_that_it_replaces": 1.46, "nearest_neighbours": [{"element": "S", "count": 6, "mean_charge": -0.61, "in_the_perfect_crystal": -0.73}]}, "0": {"guest": 0.76, "atom_that_it_replaces": 1.46, "nearest_neighbours": [{"element": "S", "count": 6, "mean_charge": -0.65, "in_the_perfect_crystal": -0.73}]}, "−1": {"guest": 0.88, "atom_that_it_replaces": 1.46, "nearest_neighbours": [{"element": "S", "count": 6, "mean_charge": -0.74, "in_the_perfect_crystal": -0.73}]}, "−2": {"guest": 0.91, "atom_that_it_replaces": 1.46, "nearest_neighbours": [{"element": "S", "count": 6, "mean_charge": -0.78, "in_the_perfect_crystal": -0.73}]}}}, "second_code": {"method": "Our DFT code repeated the stable states in r²SCAN+rVV10 as single points on VASP's structures and spins, with its own PAW files and its own energies of the elements. It then searched each for a lower electronic state, with the spin free and the atoms held. The structures, the band edges, any change in a larger supercell and any hydrogen-like estimate are taken from the first calculation, so those aren't checked.", "levels_above_valence_band": {"(+1/0)": {"VASP_eV": 0.11, "dft_eV": 0.1, "difference_as_percent_of_the_gap": -0.5}, "(0/−1)": {"VASP_eV": 0.42, "dft_eV": 0.4, "difference_as_percent_of_the_gap": -1.3}, "(−1/−2)": {"VASP_eV": 1.11, "dft_eV": 1.1, "difference_as_percent_of_the_gap": -0.8}}, "formation_energy_from_the_elements_in_mid_gap": {"VASP_eV": 3.61, "dft_eV": 3.61, "difference_as_percent": -0.1}, "search_by_charge": {"+1": "It found no state more than 0.05 eV lower.", "0": "It found no state more than 0.05 eV lower.", "−1": "It found no state more than 0.05 eV lower.", "−2": "It found no state more than 0.05 eV lower."}}}, "HSE06": {"method": {"name": "HSE06 supercell at one k-point, with the atoms relaxed from where r²SCAN+rVV10 left them after a search in PBEsol, and also from where the other hybrid did, and from the structures that were supplied afterwards, and corrected for its size, with r²SCAN+rVV10's changes of energy in a larger supercell of 114 atoms at four k-points", "program": "Our DFT code, after the semilocal runs in VASP 6.6.1, with our own scripts for the search, the relaxations and the size correction", "known_error": "As it's run here, against 45 measured levels of 3d metals on a site (19 in Si or Ge), this method was 0.18 eV off on average, or 16% of the gap (101% at worst), where guessing mid-gap is 24% off. Any that it didn't find in the gap (7) count as at its edge. That missed our pass mark, since it often mistook the change from one guest to another. As it's run here, 30 levels of 3d metals were 0.18 eV from measured ones on average, or 21% of their mean depth. Any that it didn't find in the gap (5) count as at its edge. The tests of the method as it's run here weren't blind: the calculation, and our rules for which values count, were refined after results on those cases had been seen, though nothing was fitted to them."}, "values": {"host_band_gap_eV": 1.59, "stable_charges": [0, -1, -2], "transition_levels": [{"charges": "0/-1", "above_valence_band_eV": 0.26, "below_conduction_band_eV": 1.33}, {"charges": "-1/-2", "above_valence_band_eV": 0.94, "below_conduction_band_eV": 0.65}], "capture_of_a_carrier": {"check_of_the_relaxation_energy": {"method": "r²SCAN+rVV10 in VASP, on its own structures, corrected for each cell's size", "in_the_first_supercell_at_one_k_point_eV": 0.03, "in_114_atoms_with_four_k_points_eV": 0.02}, "charge_before": -2, "captures": "hole", "zero_phonon_line_eV": 0.94, "relaxation_energy_eV": 0.04, "mean_phonon_energy_meV": null, "huang_rhys_factor": null, "classical_barrier_to_nonradiative_capture_eV": null, "emission_peak_if_radiative_eV": 0.9, "emission_width_at_300_K_eV": 0.1}}}, "DD-RSH-CAM": {"method": {"name": "DD-RSH-CAM supercell at one k-point, with the atoms relaxed from where r²SCAN+rVV10 left them after a search in PBEsol, and also from where the other hybrid did, and from the structures that were supplied afterwards, and corrected for its size, with r²SCAN+rVV10's changes of energy in a larger supercell of 114 atoms at four k-points", "program": "Our DFT code, after the semilocal runs in VASP 6.6.1, with our own scripts for the search, the relaxations and the size correction", "known_error": "As it's run here, against 42 measured levels of 3d metals on a site (19 in Si or Ge), this method was 0.23 eV off on average, or 19% of the gap (89% at worst), where guessing mid-gap is 24% off. Any that it didn't find in the gap (7) count as at its edge. That missed our pass mark, since it often mistook the change from one guest to another. It gave no value for 3 more. As it's run here, 27 levels of 3d metals were 0.44 eV from measured ones on average, or 51% of their mean depth. We count that as a miss. Any that it didn't find in the gap (7) count as at its edge. It gave no value for 3 more, which may be the harder ones. The tests of the method as it's run here weren't blind: the calculation, and our rules for which values count, were refined after results on those cases had been seen, though nothing was fitted to them."}, "values": {"host_band_gap_eV": 1.62, "stable_charges": [0, -1, -2, -3], "transition_levels": [{"charges": "0/-1", "above_valence_band_eV": 0.23, "below_conduction_band_eV": 1.39}, {"charges": "-1/-2", "above_valence_band_eV": 0.94, "below_conduction_band_eV": 0.68}, {"charges": "-2/-3", "above_valence_band_eV": 1.6, "below_conduction_band_eV": 0.02}], "capture_of_a_carrier": {"check_of_the_relaxation_energy": {"method": "r²SCAN+rVV10 in VASP, on its own structures, corrected for each cell's size", "in_the_first_supercell_at_one_k_point_eV": 0.03, "in_114_atoms_with_four_k_points_eV": 0.02}, "charge_before": -2, "captures": "hole", "zero_phonon_line_eV": 0.94, "relaxation_energy_eV": 0.03, "mean_phonon_energy_meV": null, "huang_rhys_factor": null, "classical_barrier_to_nonradiative_capture_eV": null, "emission_peak_if_radiative_eV": 0.91, "emission_width_at_300_K_eV": 0.1}}}}, "agreement": "The functionals r²SCAN+rVV10, HSE06 and DD-RSH-CAM agree that this defect can turn negative (an acceptor level), but not on whether it can also turn positive (a donor level): in r²SCAN+rVV10 it is stable at a charge of +1, 0, −1 and −2; in HSE06 at 0, −1 and −2; in DD-RSH-CAM at 0, −1, −2 and −3. A level counts here however deep it is, and needn't dope the crystal. Of the levels that can be compared, (0/−1) differs most: r²SCAN+rVV10, HSE06 and DD-RSH-CAM put it 27%, 16% and 14% of the way up their gaps, and differ by 13% of the gap. These results aren't independent: they share the structures that were supplied, the hybrids otherwise start from r²SCAN+rVV10's structures and spins, or from each other's, and try no other charge, and r²SCAN+rVV10 takes HSE06's band edges. At a charge of −3 their spins differ, with a net moment of 0 μB in r²SCAN+rVV10, 4 μB in HSE06 and 4 μB in DD-RSH-CAM.", "formation_energy_from_the_elements_in_mid_gap": {"about": "The guest comes from its element at 0 K, and any atom that it replaces returns to its own, so no compound limits their chemical potentials. The Fermi level is in the middle of HSE06's gap, and each method has its own lowest charge there. The elements have r²SCAN's structures and magnetic orders in each method, but for weak moments and moves worth under 0.05 eV, and any change that r²SCAN found in a larger supercell is added in each. Unless it's noted otherwise, the r²SCAN and rev-vdW-DF2 values are VASP's, shifted by our DFT code's difference from it on single points in r²SCAN. The HSE06 value comes from the same code and supercells as its levels, with no dispersion forces. The rev-vdW-DF2 value comes from single points in VASP on r²SCAN's structures and spins, at each charge within 0.5 eV of the lowest in r²SCAN. HSE06's and rev-vdW-DF2's formation energies haven't been checked against measurements. HSE06's value rests on elemental Co and W, and a hybrid is poorly suited to a magnetic metal.", "r²SCAN+rVV10": {"program": "VASP, shifted towards our DFT code", "charge": -1, "energy_eV": 3.61}, "HSE06": {"program": "our DFT code", "charge": -1, "energy_eV": 3.48, "by_charge_with_fermi_level_at_valence_band_top_eV": {"0": 4.02, "−1": 4.28, "−2": 5.22}}, "rev-vdW-DF2": {"program": "VASP, shifted towards our DFT code", "charge": -1, "energy_eV": 3.71}, "agreement": {"on_the_sign": "they agree", "spread_eV": 0.23, "spread_as_percent_of_the_mean_size": 6}}, "explaining_quantities": {"about": "These are for the first supercell, and the charges that came out stable, except those whose energy is only an estimate. Each functional relaxes from the last one's structure, and stops once it's predicted to gain under 8 meV more (16 in r²SCAN, after its first step), so distances may be a few hundredths of an Å off its own minimum, or still the last one's. One k-point can split bonds that should be equal, by as much as 6% for a soft centre in a narrow gap, and so a splitting of that size doesn't show a real distortion. A guest's move off its site may be false too. Orbitals are Kohn–Sham ones at the supercell's one k-point, which misses the band edges, and count from that functional's own valence-band top with no correction for the cell's charge, so they aren't transition levels. The nearest atoms needn't all be bonded.", "host_band_edges_on_r²SCAN+rVV10's_structure_with_the_mean_potentials_aligned": {"r²SCAN+rVV10": {"valence_band_top_eV": 0.0, "conduction_band_bottom_eV": 1.15}, "HSE06": {"valence_band_top_eV": -0.25, "conduction_band_bottom_eV": 1.33}}, "host_static_permittivity_in_r²SCAN_principal_values": [5.4, 13.3, 13.3], "r²SCAN+rVV10": {"moments_and_shares": "within VASP's atomic spheres", "nearest_atoms_of_the_replaced_atom_Å": {"S": [2.4, 2.4, 2.41, 2.41, 2.41, 2.41]}, "by_charge": {"+1": {"is_settled": false, "nearest_atoms_Å": {"S": [2.25, 2.25, 2.26, 2.28, 2.4, 2.65]}, "guest_off_its_site_Å": 0.24, "largest_move_of_a_host_atom_Å": 0.17, "the_cell's_moment_μB": 2, "moment_on_the_guest_μB": 1.11, "highest_filled_orbital": {"eV": -0.4, "percent_on_the_guest": 3}, "lowest_empty_orbital": {"eV": -0.05, "percent_on_the_guest": 13}}, "0": {"is_settled": false, "nearest_atoms_Å": {"S": [2.25, 2.25, 2.28, 2.29, 2.48, 2.55]}, "guest_off_its_site_Å": 0.23, "largest_move_of_a_host_atom_Å": 0.1, "the_cell's_moment_μB": 3, "moment_on_the_guest_μB": 1.37, "highest_filled_orbital": {"eV": -0.04, "percent_on_the_guest": 10}, "lowest_empty_orbital": {"eV": 0.41, "percent_on_the_guest": 16}}, "-1": {"no_atom_moved_in_this_functional": true, "nearest_atoms_Å": {"S": [2.4, 2.4, 2.41, 2.41, 2.42, 2.42]}, "guest_off_its_site_Å": 0.01, "largest_move_of_a_host_atom_Å": 0.04, "the_cell's_moment_μB": 4, "moment_on_the_guest_μB": 2.33, "highest_filled_orbital": {"eV": 0.34, "percent_on_the_guest": 10}, "lowest_empty_orbital": {"eV": 0.7, "percent_on_the_guest": 8}}, "-2": {"no_atom_moved_in_this_functional": true, "nearest_atoms_Å": {"S": [2.37, 2.37, 2.38, 2.39, 2.39, 2.41]}, "guest_off_its_site_Å": 0.02, "largest_move_of_a_host_atom_Å": 0.04, "the_cell's_moment_μB": 5, "moment_on_the_guest_μB": 2.44, "highest_filled_orbital": {"eV": 0.91, "percent_on_the_guest": 8}, "lowest_empty_orbital": {"eV": 1.45, "percent_on_the_guest": 26}}}}, "HSE06": {"moments_and_shares": "Hirshfeld's and Voronoi's, in our DFT code", "nearest_atoms_of_the_replaced_atom_Å": {"S": [2.39, 2.39, 2.4, 2.4, 2.4, 2.4]}, "by_charge": {"0": {"nearest_atoms_Å": {"S": [2.4, 2.4, 2.42, 2.42, 2.43, 2.43]}, "guest_off_its_site_Å": 0.07, "largest_move_of_a_host_atom_Å": 0.09, "the_cell's_moment_μB": 3, "moment_on_the_guest_μB": 2.37, "highest_filled_orbital": {"eV": -0.33, "percent_on_the_guest": 4}, "lowest_empty_orbital": {"eV": 0.48, "percent_on_the_guest": 6}}, "-1": {"nearest_atoms_Å": {"S": [2.4, 2.4, 2.41, 2.41, 2.43, 2.43]}, "guest_off_its_site_Å": 0.01, "largest_move_of_a_host_atom_Å": 0.06, "the_cell's_moment_μB": 4, "moment_on_the_guest_μB": 2.47, "highest_filled_orbital": {"eV": 0.22, "percent_on_the_guest": 5}, "lowest_empty_orbital": {"eV": 1.03, "percent_on_the_guest": 5}}, "-2": {"nearest_atoms_Å": {"S": [2.38, 2.39, 2.39, 2.4, 2.4, 2.41]}, "guest_off_its_site_Å": 0.01, "largest_move_of_a_host_atom_Å": 0.04, "the_cell's_moment_μB": 5, "moment_on_the_guest_μB": 2.55, "highest_filled_orbital": {"eV": 0.89, "percent_on_the_guest": 5}, "lowest_empty_orbital": {"eV": 1.86, "percent_on_the_guest": 8}}}}, "DD-RSH-CAM": {"moments_and_shares": "Hirshfeld's and Voronoi's, in our DFT code", "nearest_atoms_of_the_replaced_atom_Å": {"S": [2.39, 2.39, 2.4, 2.4, 2.4, 2.4]}, "by_charge": {"0": {"nearest_atoms_Å": {"S": [2.42, 2.42, 2.46, 2.46, 2.46, 2.47]}, "guest_off_its_site_Å": 0.07, "largest_move_of_a_host_atom_Å": 0.14, "the_cell's_moment_μB": 3, "moment_on_the_guest_μB": 2.65, "highest_filled_orbital": {"eV": -0.35, "percent_on_the_guest": 2}, "lowest_empty_orbital": {"eV": 0.5, "percent_on_the_guest": 4}}, "-1": {"nearest_atoms_Å": {"S": [2.43, 2.44, 2.45, 2.46, 2.47, 2.47]}, "guest_off_its_site_Å": 0.03, "largest_move_of_a_host_atom_Å": 0.1, "the_cell's_moment_μB": 4, "moment_on_the_guest_μB": 2.7, "highest_filled_orbital": {"eV": 0.18, "percent_on_the_guest": 4}, "lowest_empty_orbital": {"eV": 1.05, "percent_on_the_guest": 4}}, "-2": {"nearest_atoms_Å": {"S": [2.42, 2.42, 2.44, 2.44, 2.44, 2.45]}, "guest_off_its_site_Å": 0.02, "largest_move_of_a_host_atom_Å": 0.07, "the_cell's_moment_μB": 5, "moment_on_the_guest_μB": 2.74, "highest_filled_orbital": {"eV": 0.83, "percent_on_the_guest": 4}, "lowest_empty_orbital": {"eV": 1.71, "percent_on_the_guest": 8}}, "-3": {"nearest_atoms_Å": {"S": [2.42, 2.42, 2.44, 2.45, 2.45, 2.46]}, "guest_off_its_site_Å": 0.06, "largest_move_of_a_host_atom_Å": 0.08, "the_cell's_moment_μB": 4, "moment_on_the_guest_μB": 2.67, "highest_filled_orbital": {"eV": 1.25, "percent_on_the_guest": 3}, "lowest_empty_orbital": {"eV": 1.87, "percent_on_the_guest": 0}}}}}, "structure": {"host": {"relaxed_in": "r²SCAN+rVV10", "relaxed_by": "our DFT code", "cell": {"a": 3.17, "c": 12.494}, "sites": [["W", "2c", "1/3", "2/3", 0.25], ["S", "4f", "1/3", "2/3", 0.6249]], "starting_structure": "a measured one from the Crystallography Open Database"}, "defect_in_r²SCAN+rVV10": {"supercell_vectors_Å": [[9.511, 0.0, 0.0], [4.756, 8.237, 0.0], [0.0, 0.0, 12.494]], "the_16_nearest_atoms_from_the_guest_by_charge_Å": {"+1, not settled": [["S", -1.61, -0.65, -1.44], ["S", 1.51, -0.75, -1.5], ["S", 1.48, -0.71, 1.56], ["S", -1.58, -0.62, 1.52], ["S", -0.12, 1.95, -1.39], ["S", -0.13, 2.08, 1.64], ["W", 1.53, -2.56, 0.04], ["W", -1.7, -2.53, 0.05], ["W", 3.08, 0.18, 0.06], ["W", -3.3, 0.25, 0.06], ["W", 1.44, 2.97, 0.08], ["W", -1.73, 2.98, 0.09], ["S", -0.1, -3.44, -1.5], ["S", -0.1, -3.42, 1.61], ["S", 3.03, 2.04, -1.48], ["S", 3.03, 2.03, 1.62]], "0, not settled": [["S", -1.55, -0.66, -1.49], ["S", -1.54, -0.65, 1.5], ["S", 1.58, -0.69, -1.49], ["S", 1.58, -0.68, 1.52], ["S", -0.01, 1.99, -1.47], ["S", -0.01, 2.03, 1.54], ["W", -1.61, -2.53, 0.01], ["W", 1.64, -2.53, 0.01], ["W", 3.21, 0.23, 0.02], ["W", -3.21, 0.24, 0.02], ["W", 1.59, 2.98, 0.02], ["W", -1.6, 2.99, 0.02], ["S", 0.01, -3.41, -1.54], ["S", 0.01, -3.41, 1.56], ["S", 3.17, 2.06, -1.54], ["S", -3.17, 2.07, -1.54]], "-1": [["S", -1.59, -0.92, -1.54], ["S", -1.59, -0.92, 1.54], ["S", 1.6, -0.94, -1.54], ["S", 1.6, -0.94, 1.54], ["S", -0.01, 1.87, -1.54], ["S", -0.01, 1.87, 1.54], ["W", 3.17, -0.02, 0.0], ["W", 1.57, 2.76, 0.0], ["W", -3.18, -0.01, 0.0], ["W", -1.6, -2.76, 0.0], ["W", 1.61, -2.77, 0.0], ["W", -1.58, 2.79, 0.0], ["S", 3.16, 1.83, -1.55], ["S", 3.16, 1.83, 1.55], ["S", -3.16, 1.83, -1.55], ["S", -3.16, 1.83, 1.55]], "-2": [["S", -1.58, -0.89, -1.53], ["S", 1.58, -0.9, -1.53], ["S", -1.59, -0.89, 1.54], ["S", -0.01, 1.83, 1.53], ["S", 1.58, -0.9, 1.54], ["S", -0.01, 1.85, -1.54], ["W", 1.6, -2.75, 0.01], ["W", 3.19, 0.0, 0.01], ["W", -1.61, -2.75, 0.01], ["W", 1.57, 2.79, 0.0], ["W", -1.6, 2.79, 0.0], ["W", -3.21, 0.01, 0.0], ["S", 0.0, -3.64, -1.54], ["S", 0.0, -3.64, 1.56], ["S", 3.15, 1.84, -1.55], ["S", 3.15, 1.84, 1.55]]}}}, "notes": {"on all the methods": ["Charges from +1 to −3 were calculated, in a supercell of 54 atoms whose images lie 9.5 Å apart. There, at one mean-value k-point, away from Γ, VASP relaxed 90 defect structures with PBEsol, and then, with r²SCAN+rVV10, the best at each charge that the defect held. A relaxation stops, often at its first step in the second functional, once it is predicted to gain under 4 meV more in the first or 8 meV in the second (16 after its first step), and that gain is counted. One that runs out of steps may have up to 50 meV left. The size correction (after Kumagai and Oba) uses a static permittivity of 5.4 to 13.3 by axis. That correction takes the crystal as uniform, and served for the search's comparisons of sites, structures and spins in PBEsol and r²SCAN+rVV10, and for relaxation energies. For the formation energies and levels it was then replaced, in each functional and supercell, by a like correction for a Gaussian charge in a stack of dielectric slabs, one for each layer, with 0.8 Å of vacuum between them and the same overall permittivities. That includes a dipole across the nearest gap between layers, whose size was matched to the far atoms' potentials. None of the tests against measurements used the slabs. Of the structures in PBEsol, 44 began from random distortions, at charges of +1, 0, −1, −2 and −3. Where PBEsol left other forms near the best there, the lowest few were relaxed in r²SCAN+rVV10 too. Last, nine in PBEsol began from the best structure of a nearby charge. That stage, with its finds carried to nearby charges, lowered the first supercell's own state by 0.19 eV at +1. Since the first supercell's size can decide between close structures, one more of them, at a charge of −1, was relaxed in r²SCAN+rVV10 in a larger one too. No clearly lower state came of that. After all that, one more structure was supplied, since other runs of ours suggested a lower state or a further stable charge. At −1 there was one that we had relaxed from HSE06's structure in a first pass. That one was relaxed in r²SCAN+rVV10 in the first supercell and, if it was sound there, in the larger one, which decides. That lowered r²SCAN+rVV10's own state by 0.28 eV at −1. No such find was supplied at other charges, whose changes in the larger supercell stay as they were.", "Only the nearest neighbours are listed, so longer bonds may be left out.", "Every value leaves out spin–orbit coupling, which in r²SCAN+rVV10 narrows the host's gap by 0.05 eV (4%).", "The host was relaxed with its symmetry kept. On a coarser k-mesh that both codes took, VASP's gap with the supercell's PAW files differs from our DFT code's in HSE06 by +0.033 eV (+2.1%), and in DD-RSH-CAM by +0.042 eV (+2.6%). The conduction-band bottom is set by our DFT code's gap, so depths below it from VASP's cells would change by as much against VASP's own.", "DD-RSH-CAM's share of exact exchange comes from the electronic permittivity in r²SCAN, and wasn't made self-consistent. Fitted to the screening in the random-phase approximation on r²SCAN's bands, its inverse range is 1.40 Å⁻¹.", "The search can still miss a lower structure. In 91 settled defects of a random sample, twelve further random starting structures at each charge that they held lowered the least energy at some Fermi level by over 0.1 eV in 11, in r²SCAN's first supercell. The median of those falls was 0.4 eV (17% of the gap), and the largest 1.9 eV. Counting unstable charges too, 27 of 424 states fell by over 0.1 eV. This record's values include no such further random structures.", "At a charge of +1, the stage with random starts replaced the search's earlier state, for a gain of under 0.5 eV. That earlier state didn't go on to any larger supercell or hybrid, where it could be the lower. ", "To scale any error here, 0.1 eV is 6.3% of this crystal's gap in HSE06. The tests and other runs of ours that the methods' notes cite mostly used earlier builds of the programs."], "on r²SCAN+rVV10": ["Aligned by the mean electrostatic potential, HSE06's valence-band top lies 0.25 eV below r²SCAN+rVV10's, and its conduction-band bottom 0.19 eV above r²SCAN+rVV10's, whose gap is 1.15 eV with the supercell's settings. Unless it is said below, a deep level stays put while those edges move, so its depth changes by that edge's shift.", "With r²SCAN+rVV10, VASP also relaxed the states that are stable or nearly so in a larger supercell, of 114 atoms whose images lie 13.8 Å apart, and corrected them likewise. That changed their energies by +0.18 eV at +1, +0.15 eV at 0, +0.02 eV at −1 and −0.03 eV at −2. In that cell they and the perfect crystal were last relaxed with four k-points in place of one, which by itself changed their energies by up to 0.02 eV. The results include those changes, while the structures and the relaxation that follows a capture are the first cell's. Any other charge takes the change of the nearest one that was repeated. Counting from the valence-band top, the first cell alone gave (+1/0) at 0.14 eV; (0/−1) at 0.55 eV; (−1/−2) at 1.16 eV. A still larger cell might move (0/−1) by up to as much again, either way.", "At a charge of −1, with four unpaired electrons and 63% of the atoms' spin on one Co, it has 6 S at 2.41 Å, where W had 6 S at 2.41 Å. At a charge of −2, with five unpaired electrons and 54% of the atoms' spin on one Co, it has 6 S at 2.37 to 2.41 Å, where W had 6 S at 2.41 Å. At a charge of 0, with three unpaired electrons and 48% of the atoms' spin on one Co, it has 6 S at 2.25 to 2.55 Å, where W had 6 S at 2.41 Å. At a charge of +1, with two unpaired electrons and 50% of the atoms' spin on one Co, it has 6 S at 2.25 to 2.65 Å, where W had 6 S at 2.41 Å.", "At a charge of −2 the defect can capture a hole from the valence-band top, which frees 1.11 eV. The atoms then move, by 0.8 amu^½ Å in mass-weighted distance, and give 0.03 eV to phonons, so the emission peaks at 1.08 eV. They relax too little within the cell for the phonons' energy to be told from noise, but by a classical estimate the band is 0.10 eV wide at half its height at 300 K. As it came, that energy is 35 meV, for a Huang–Rhys factor of 0.9, which is only for information. The two states' parabolas cross 8.8 eV up, which is the classical barrier to capture without light. Any error in HSE06's gap passes into these energies. This isn't the light of a transition within Co's own d or f shells, which wasn't calculated. With so little relaxation the barrier can't be told from noise either. In our tests of an earlier version of this method in GaN, emission peaks were 0.15 to 0.9 eV too low, or 4 to 26% of its gap.", "Each layer's mean position in its plane was held, since in a supercell one defect can make whole layers slide, as it couldn't in a large crystal. Where Co has a partly filled d or f shell, its levels are less sure, since r²SCAN misplaces such a shell. The spin isn't settled, since in the first supercell, with no unpaired electrons the charge of +1 lies only about 0.06 eV higher than with two; and with one unpaired electron the charge of 0 lies only about 0.01 eV higher than with three.", "The level (+1/0) lies inside r²SCAN's own valence band, and would leave the gap if it moved with that edge to HSE06's. The level (+1/0) lies so near the valence-band top that the charge +1 may not be stable.", "The chemical potentials rest on energies at 0 K in r²SCAN+rVV10, by our DFT code, of the elements, the host and any competing phases, each relaxed within its symmetry and searched for lower magnetic states in small cells. Those phases were picked from lists of known and predicted crystals by earlier calculations and learned potentials' estimates, so one may have been missed. Unmeasured cells that seem to be only the host with a little of the guest weren't counted.", "The formation energy depends only on the difference between the two chemical potentials, and other pairs may give the same."], "on HSE06": ["Our DFT code then relaxed the perfect cell and 16 of the defect's structures in HSE06, on the same lattice but without dispersion forces. The perfect cell's atoms moved by up to 0.01 Å, which gained 0.04 eV, and the defect's structures were given the same moves beforehand. The valence-band top and the gap of 1.59 eV are HSE06's by our DFT code for the crystal's own cell, whose atoms were relaxed likewise, but on a k-mesh and with its symmetry kept. That widened the gap by 0.01 eV.", "At each structure's end our DFT code searched for a lower electronic state, with the net spin free. The atoms were held in that search, so it can miss a state that is lower only once they have moved. For the states that count it found none more than 0.03 eV lower.", "At a charge of +1 the defect was also relaxed from the structure and spin that it has in DD-RSH-CAM, which gave the state that counts, whose gain on relaxing is from there. At a charge of 0 the defect was also relaxed from the structure and spin that it has in DD-RSH-CAM, which gave the state that counts, whose gain on relaxing is from there. At a charge of −1 the defect was also relaxed from the structure and spin that it has in DD-RSH-CAM, which gave the state that counts, whose gain on relaxing is from there. Last, this hybrid relaxed the defect straight from each supplied structure. At −1 that gave no clearly lower state that is counted.", "With r²SCAN+rVV10, VASP also relaxed the states that are stable or nearly so in a larger supercell, of 114 atoms whose images lie 13.8 Å apart, and corrected them likewise. That changed their energies by +0.18 eV at +1, +0.15 eV at 0, +0.02 eV at −1 and −0.03 eV at −2. In that cell they and the perfect crystal were last relaxed with four k-points in place of one, which by itself changed their energies by up to 0.02 eV. HSE06 wasn't run in that cell, and its energies at those charges are given the same changes. A still larger cell might move a level by up to as much again, either way. Any other charge takes the change of the nearest one that was repeated.", "As the Fermi level rises through the gap, the defect's charge goes from 0 to −1, then −2. (0/−1) lies 0.26 eV above the valence-band top and 1.33 eV below the conduction-band bottom. (−1/−2) lies 0.94 eV above the valence-band top and 0.65 eV below the conduction-band bottom. No positive state was found to be stable in the gap (though the crossing (+1/0) lies only 0.16 eV inside the valence band).", "Counting from the valence-band top, the study from r²SCAN+rVV10's energies, in HSE06's gap of 1.58 eV on r²SCAN's structure, has (+1/0) at 0.11 eV; (0/−1) at 0.42 eV; (−1/−2) at 1.11 eV.", "At a charge of −1, with four unpaired electrons and 62% of the atoms' spin on one Co, it has 6 S at 2.40 to 2.43 Å, where W had 6 S at 2.40 Å. At a charge of 0, with three unpaired electrons and 60% of the atoms' spin on one Co, it has 6 S at 2.40 to 2.43 Å, where W had 6 S at 2.40 Å. At a charge of −2, with five unpaired electrons and 51% of the atoms' spin on one Co, it has 6 S at 2.38 to 2.41 Å, where W had 6 S at 2.40 Å.", "The defect's own relaxation in HSE06 gained 0.05 eV at +1, 0.07 eV at 0, 0.07 eV at −1, 0.03 eV at −2 and 0.05 eV at −3.", "At a charge of −2 the defect can capture a hole from the valence-band top, which frees 0.94 eV. The atoms then move, by 0.7 amu^½ Å in mass-weighted distance, and give 0.04 eV to phonons, so the emission peaks at 0.90 eV. They relax too little within the cell for the phonons' energy to be told from noise, but by a classical estimate the band is 0.10 eV wide at half its height at 300 K. As it came, that energy is 37 meV, for a Huang–Rhys factor of 1.0, which is only for information. The two states' parabolas cross 5.3 eV up, which is the classical barrier to capture without light. Any error in HSE06's gap passes into these energies. This isn't the light of a transition within Co's own d or f shells, which wasn't calculated. With so little relaxation the barrier can't be told from noise either. This hybrid's light, as it's calculated here, wasn't checked against measurement.", "Each layer's mean position in its plane was held, since in a supercell one defect can make whole layers slide, as it couldn't in a large crystal. Where Co has a partly filled d or f shell, its levels are less sure, since its starting structures and spins come mostly from semilocal functionals, and a hybrid too can misplace such a shell."], "on DD-RSH-CAM": ["Our DFT code then relaxed the perfect cell and 16 of the defect's structures in DD-RSH-CAM, on the same lattice but without dispersion forces. The perfect cell's atoms moved by up to 0.01 Å, which gained 0.03 eV, and the defect's structures were given the same moves beforehand. The valence-band top and the gap of 1.62 eV are DD-RSH-CAM's by our DFT code for the crystal's own cell, whose atoms were relaxed likewise, but on a k-mesh and with its symmetry kept. That widened the gap by 0.01 eV. DD-RSH-CAM's share of exact exchange falls from 100% at short range to 9% at long range, which is the inverse of the crystal's electronic permittivity, and is half way between at 0.3 Å. Where a band edge is made of d levels whose shell isn't full, DD-RSH-CAM's gap can be far too wide: by 1 to 3 eV in the monoxides from MnO to NiO (Liu et al., 2020, J. Phys.: Condens. Matter 32, 015502). In our tests it is 0.7 eV too wide in TiO₂, whose shell is empty, and in LiCoO₂, whose cobalt has no moment, it is 6.5 eV where HSE06 gives 4.2.", "At each structure's end our DFT code searched for a lower electronic state, with the net spin free. The atoms were held in that search, so it can miss a state that is lower only once they have moved. At a charge of −1 the state that counts is that search's, with four unpaired electrons, and lies 1.45 eV below the state with two unpaired electrons from which the search began, which is part of its gain on relaxing.", "At a charge of +1 the defect was also relaxed from the structure and spin that it has in HSE06, which gave no clearly lower state that it holds tightly. At a charge of 0 the defect was also relaxed from the structure and spin that it has in HSE06, which gave no clearly lower state that it holds tightly. At a charge of −1 the defect was also relaxed from the structure and spin that it has in HSE06, which gave no clearly lower state that it holds tightly. Last, this hybrid relaxed the defect straight from each supplied structure. At −1 that gave no clearly lower state that is counted.", "With r²SCAN+rVV10, VASP also relaxed the states that are stable or nearly so in a larger supercell, of 114 atoms whose images lie 13.8 Å apart, and corrected them likewise. That changed their energies by +0.18 eV at +1, +0.15 eV at 0, +0.02 eV at −1 and −0.03 eV at −2. In that cell they and the perfect crystal were last relaxed with four k-points in place of one, which by itself changed their energies by up to 0.02 eV. DD-RSH-CAM wasn't run in that cell, and its energies at those charges are given the same changes. A still larger cell might move a level by up to as much again, either way. Any other charge takes the change of the nearest one that was repeated.", "As the Fermi level rises through the gap, the defect's charge goes from 0 to −1, then −2, then −3. (0/−1) lies 0.23 eV above the valence-band top and 1.39 eV below the conduction-band bottom. (−1/−2) lies 0.94 eV above the valence-band top and 0.68 eV below the conduction-band bottom. (−2/−3) lies 1.60 eV above the valence-band top and 0.02 eV below the conduction-band bottom. No positive state was found to be stable in the gap (though the crossing (+1/0) lies only 0.16 eV inside the valence band).", "Counting from the valence-band top, the study from r²SCAN+rVV10's energies, in HSE06's gap of 1.6 eV, has (+1/0) at 0.11 eV; (0/−1) at 0.42 eV; (−1/−2) at 1.11 eV. That puts (+1/0) 1.47 eV, (0/−1) 1.16 eV and (−1/−2) 0.47 eV below HSE06's conduction-band bottom.", "At a charge of −1, with four unpaired electrons and 65% of the atoms' spin on one Co, it has 6 S at 2.43 to 2.47 Å, where W had 6 S at 2.40 Å. At a charge of 0, with three unpaired electrons and 70% of the atoms' spin on one Co, it has 6 S at 2.42 to 2.47 Å, where W had 6 S at 2.40 Å. At a charge of −2, with five unpaired electrons and 55% of the atoms' spin on one Co, it has 6 S at 2.42 to 2.45 Å, where W had 6 S at 2.40 Å. At a charge of −3, with four unpaired electrons and 67% of the atoms' spin on one Co, it has 6 S at 2.42 to 2.46 Å, where W had 6 S at 2.40 Å.", "The defect's own relaxation in DD-RSH-CAM gained 0.73 eV at +1, 0.84 eV at 0, 1.72 eV at −1, 0.15 eV at −2 and 0.14 eV at −3.", "At a charge of −2 the defect can capture a hole from the valence-band top, which frees 0.94 eV. The atoms then move, by 0.9 amu^½ Å in mass-weighted distance, and give 0.03 eV to phonons, so the emission peaks at 0.91 eV. They relax too little within the cell for the phonons' energy to be told from noise, but by a classical estimate the band is 0.10 eV wide at half its height at 300 K. As it came, that energy is 37 meV, for a Huang–Rhys factor of 0.9, which is only for information. The two states' parabolas cross 6.0 eV up, which is the classical barrier to capture without light. Any error in DD-RSH-CAM's gap passes into these energies. This isn't the light of a transition within Co's own d or f shells, which wasn't calculated. With so little relaxation the barrier can't be told from noise either. This hybrid's light, as it's calculated here, wasn't checked against measurement.", "Each layer's mean position in its plane was held, since in a supercell one defect can make whole layers slide, as it couldn't in a large crystal. Where Co has a partly filled d or f shell, its levels are less sure, since its starting structures and spins come mostly from semilocal functionals, and a hybrid too can misplace such a shell. That near the conduction-band bottom, and at so high a charge, (−2/−3) may not lie in the gap at all, given the error of the correction for the cell's size."]}, "run_times": ["HSE06 single point, with a search for lower states, in our DFT code, 2 runs (54 atoms): 12 to 19 s each on one H200.", "HSE06 relaxation, with a search for lower states, in our DFT code, 16 runs (54 atoms): 10 to 34 s each on one H200.", "HSE06 band edges of the host in our DFT code, 2 runs (6 atoms): 7 to 10 s each on 16 vCPUs (AMD EPYC, Intel Xeon).", "HSE06 relaxation of the host's own cell in our DFT code (6 atoms): 15 s on 8 vCPUs (AMD EPYC).", "DD-RSH-CAM single point, with a search for lower states, in our DFT code, 2 runs (54 atoms): 33 to 37 s each on one H200.", "DD-RSH-CAM relaxation, with a search for lower states, in our DFT code, 16 runs (54 atoms): 12 to 105 s each on one H200.", "DD-RSH-CAM band edges of the host in our DFT code, 2 runs (6 atoms): 7 to 14 s each on 16 vCPUs (AMD EPYC, Intel Xeon).", "DD-RSH-CAM relaxation of the host's own cell in our DFT code (6 atoms): 13 s on 8 vCPUs (AMD EPYC).", "HSE06 relaxation, with a search for lower states, in our DFT code (54 atoms): 831 s on 8 vCPUs (AMD EPYC).", "DD-RSH-CAM relaxation, with a search for lower states, in our DFT code (54 atoms): 2,230 s on 8 vCPUs (AMD EPYC).", "HSE06 single point of a reference in our DFT code, 2 runs (1 to 2 atoms): 16 to 239 s each on 8 vCPUs (AMD EPYC).", "r²SCAN+rVV10 single point, with a search for lower states, in our DFT code, 5 runs (54 atoms): 37 to 115 s each on 8 vCPUs (AMD EPYC, Intel Xeon).", "r²SCAN+rVV10 single point of a reference in our DFT code, 2 runs (1 to 2 atoms): 12 to 22 s each on 8 vCPUs (AMD EPYC, Intel Xeon)."]}